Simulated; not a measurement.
{"material": "amorphous SiO₂/largely crystalline HfO₂ with an oxide layer of 75% Ti and 25% Tc", "family": "dipole layers between amorphous silica and largely crystalline hafnia", "design": {"dopant": "Tc", "codopant": "Ti", "share": 75}, "added_cations_1e14_per_cm2": {"Tc": 1.81, "Ti": 5.44}, "method": "Learned potentials made this structure. NEP89 quenched the two films, and PET-MAD relaxed them, and then, with every mass set to 25 u, melted the middle of the stack at 5000 K, held it at 3200 K for 4.5 ps, cooled it to 1400 K in 9 ps and then to 100 K, and relaxed it. r²SCAN at 500 eV (PAW, Γ point, dipole correction) then relaxed it for up to 12 steps, towards 0.12 eV/Å. Atoms tagged 0 stayed where the potentials put them, and those tagged 2 moved as one body. The undoped stacks' and crystalline oxides' values were calculated beforehand in the DFT code, with the same PAW files. A threshold shift is the vacuum step of a blank, which is the same stack with a layer of HfO₂, less this stack's. In trials with Tc alone, no chain of bonds joined the silica to the hafnia in 8 of 11 cells. The shift of such a cell is that of two separate faces with the oxide between them, and not of a bonded gate stack.", "check_against_measurements": "This method missed its check: for six elements, differences between mean shifts were 0.32 V off, where 0.25 was allowed and predicting no change gives 0.44. That supports a large change's direction, and not its size. The other quantities are unchecked. No measured shift was compared for Tc. Measured with Ti alone, in other stacks: about +0.25 V for 1 nm of its oxide (Maeng et al., Applied Physics Letters 96, 082905, 2010).", "limits": "There is no silicon channel, gate metal or fixed charge, and the layer was put at the interface by hand. The potentials have no explicit long-range electrostatics. PET-MAD's energies favour large dipoles more than r²SCAN's do, so it probably exaggerates differences between layers. The slab's free faces can set its gap. The melt's height is fixed by an assumed volume for each oxide, which the added thickness mostly repeats.", "note": "This is one small glass. Its step scatters from glass to glass by 0.6 to 1.2 V, depending on the layer, so only the mean of many is a prediction. A state's shares are as the DFT code divides it among the atoms, and another division would give other shares.", "zero_of_the_shifts": "The blank only adds HfO₂ to HfO₂, which should shift nothing, yet its vacuum step lies 0.26 ± 0.05 V from that of the stack with no layer, for an unknown cause. So the zero of these shifts is unsure by about that much, and those from the blank were mostly more negative than the measured ones.", "threshold_shift_of_all_cells_V": {"mean": -0.349, "standard_error": 0.079, "cells": 114, "mean_from_the_stack_with_no_layer": -0.101}, "r2SCAN": {"vacuum_step_hafnia_less_silica_eV": -0.417, "slab_gap_eV": 0.918, "highest_filled_state_shares": {"O": 0.95, "Si": 0.0, "Hf": 0.05, "Ti": 0.0, "Tc": 0.0}, "lowest_empty_state_shares": {"O": 0.5, "Si": 0.0, "Hf": 0.01, "Ti": 0.04, "Tc": 0.45}, "threshold_shift_V": -1.205, "largest_force_left_eV_per_angstrom": 0.149, "dopants": {"Tc": {"effective_coordination_number": 4.33, "oxygen_bond_angstrom": 1.747, "share_of_its_oxygens_on_Si": 0.0, "share_of_its_oxygens_on_Hf": 0.78}, "Ti": {"effective_coordination_number": 4.62, "oxygen_bond_angstrom": 1.885, "share_of_its_oxygens_on_Si": 0.08, "share_of_its_oxygens_on_Hf": 0.88}}, "Si_O_Si_bridges": 46, "oxygens_on_one_Si": 4, "O_O_bonds": 0}, "structure_from_the_learned_potentials": {"cell_angstrom": [10.5, 10.5, 30.0], "elements": "O Si O Si O O O Si Si Si Si O O O O O O O Si O O O O O O O O Si Si O O O Si Si Si Si O O O O O Si O Si Si O O Si O O O Si Si Si O O Si O O O O O O O O O O Si Si O O Si O O O O Hf O Hf O Hf O O O O O O O Hf O O O O Hf O Hf Hf Hf Hf Hf O O O O O O O O Hf Hf O O O O O O O O Hf Hf O O Hf O Hf O O Hf O Hf O Hf O O Hf O Hf O Hf Hf O Hf O O O O O Ti O Tc O Ti Ti O Ti O O Ti O O O O Ti Tc O O O O O O O", "tags": "111000110111011110001100110111010010110011110001111000000001000001000001122112111111121221121221221122221211112111222112122222222112112122121122111111111111111111111111111", "positions_angstrom": [[8.136, 5.35, 12.276], [1.456, 1.91, 12.258], [3.981, 2.211, 10.585], [8.991, 2.382, 6.565], [5.299, 9.043, 7.464], [9.316, 6.219, 5.479], [1.484, 1.236, 13.719], [9.19, 1.119, 11.699], [4.609, 7.704, 8.047], [1.905, 4.78, 11.509], [5.132, 3.349, 10.465], [3.813, 8.357, 12.272], [9.418, 9.768, 7.826], [10.393, 2.181, 11.831], [7.051, 5.447, 9.936], [2.79, 9.492, 14.709], [4.468, 4.753, 9.847], [3.86, 3.095, 8.352], [1.38, 1.75, 6.924], [6.755, 5.609, 5.472], [2.201, 3.388, 12.316], [4.405, 7.585, 9.697], [10.026, 8.776, 5.478], [5.055, 3.831, 6.213], [5.869, 3.945, 11.8], [8.49, 1.235, 10.263], [8.08, 2.36, 7.919], [4.206, 7.109, 11.28], [9.566, 5.906, 11.678], [9.546, 7.471, 12.077], [10.437, 7.407, 7.677], [6.332, 2.712, 9.629], [5.292, 5.45, 6.145], [2.692, 6.386, 6.496], [2.908, 1.252, 9.689], [8.342, 5.941, 9.105], [5.638, 6.548, 11.845], [9.61, 5.656, 10.058], [0.071, 2.704, 6.837], [8.96, 0.892, 5.86], [1.895, 4.337, 9.92], [2.633, 8.436, 13.437], [0.479, 5.264, 12.124], [10.448, 8.744, 11.648], [9.948, 10.167, 6.328], [8.339, 5.241, 7.664], [8.464, 3.611, 5.646], [7.403, 1.629, 9.157], [9.705, 10.12, 12.006], [1.298, 8.699, 12.528], [5.541, 6.998, 14.837], [4.161, 2.634, 6.83], [5.199, 0.071, 7.979], [8.218, 5.172, 6.045], [0.951, 0.298, 6.326], [2.693, 2.35, 6.158], [10.4, 7.28, 6.046], [2.547, 5.174, 7.589], [3.906, 0.121, 8.957], [0.002, 8.672, 10.005], [8.208, 7.57, 8.946], [5.4, 6.366, 7.512], [3.919, 6.022, 5.462], [6.625, 0.3, 8.687], [1.715, 1.569, 8.487], [1.994, 0.927, 11.018], [4.995, 1.237, 6.853], [9.597, 8.398, 8.676], [3.162, 4.442, 8.917], [3.12, 7.67, 7.39], [1.366, 6.71, 5.644], [6.679, 5.349, 11.517], [2.275, 0.86, 20.012], [1.8, 9.772, 24.534], [1.801, 6.274, 24.538], [5.915, 3.195, 17.119], [9.492, 2.335, 17.172], [1.798, 2.772, 24.534], [6.878, 8.024, 15.846], [3.771, 9.461, 18.741], [9.26, 0.922, 20.383], [5.602, 1.067, 18.843], [1.003, 2.091, 16.822], [5.404, 6.438, 20.893], [3.81, 1.719, 16.02], [4.205, 4.524, 22.525], [3.464, 7.509, 16.712], [9.455, 4.53, 22.523], [2.951, 8.023, 24.11], [8.641, 3.946, 16.369], [3.481, 2.818, 18.965], [9.458, 8.022, 22.525], [4.662, 4.107, 14.772], [2.947, 1.023, 24.107], [6.726, 1.025, 22.721], [4.262, 8.101, 20.366], [0.365, 9.772, 23.005], [5.616, 6.274, 23.009], [6.644, 2.866, 19.281], [9.662, 7.922, 20.3], [9.452, 1.029, 22.522], [1.48, 4.524, 22.72], [9.491, 9.776, 24.473], [9.489, 2.777, 24.474], [8.155, 9.738, 20.041], [9.493, 6.274, 24.48], [2.104, 10.199, 17.217], [5.236, 9.855, 20.88], [1.144, 0.402, 15.526], [9.433, 4.502, 20.323], [6.73, 4.526, 22.719], [8.052, 6.625, 20.448], [0.272, 2.801, 20.839], [5.591, 9.449, 16.722], [4.201, 1.024, 22.524], [7.052, 6.274, 24.538], [4.242, 9.775, 24.482], [7.765, 4.651, 18.962], [6.719, 9.892, 18.612], [8.197, 1.025, 24.106], [0.11, 9.788, 20.881], [4.242, 6.272, 24.478], [8.201, 8.023, 24.109], [1.485, 8.024, 22.718], [2.948, 4.522, 24.108], [7.049, 2.776, 24.536], [6.732, 8.023, 22.72], [5.612, 2.775, 23.008], [7.051, 9.773, 24.535], [4.253, 1.081, 20.355], [8.189, 2.742, 20.601], [5.613, 9.773, 23.009], [6.023, 8.066, 19.114], [5.293, 4.591, 19.154], [0.362, 2.774, 23.005], [7.988, 1.484, 18.323], [8.199, 4.525, 24.108], [1.476, 1.023, 22.718], [1.376, 2.51, 19.059], [0.364, 6.275, 23.009], [5.461, 2.598, 20.889], [3.9, 6.165, 15.334], [4.207, 8.03, 22.527], [4.239, 2.774, 24.477], [10.202, 3.716, 18.572], [3.348, 4.783, 16.974], [0.184, 8.702, 18.59], [6.575, 6.291, 19.463], [10.48, 1.003, 18.82], [3.513, 4.754, 18.717], [0.083, 6.215, 20.848], [8.408, 5.584, 17.173], [9.723, 8.25, 17.007], [7.508, 9.451, 14.531], [1.693, 9.704, 19.235], [2.62, 6.931, 14.119], [2.266, 8.425, 20.321], [7.923, 0.649, 14.495], [9.53, 6.601, 18.223], [3.637, 6.452, 19.072], [2.989, 6.006, 11.558], [8.084, 1.351, 12.859], [3.688, 9.254, 16.85], [5.134, 2.7, 15.684], [8.704, 6.994, 15.859], [6.347, 1.694, 14.901], [9.426, 1.082, 15.484], [6.738, 6.378, 17.361], [1.944, 4.605, 19.485], [0.09, 9.194, 15.776], [8.122, 9.124, 17.307]]}, "structure_after_r2SCAN": {"cell_angstrom": [10.5, 10.5, 30.0], "elements": "O Si O Si O O O Si Si Si Si O O O O O O O Si O O O O O O O O Si Si O O O Si Si Si Si O O O O O Si O Si Si O O Si O O O Si Si Si O O Si O O O O O O O O O O Si Si O O Si O O O O Hf O Hf O Hf O O O O O O O Hf O O O O Hf O Hf Hf Hf Hf Hf O O O O O O O O Hf Hf O O O O O O O O Hf Hf O O Hf O Hf O O Hf O Hf O Hf O O Hf O Hf O Hf Hf O Hf O O O O O Ti O Tc O Ti Ti O Ti O O Ti O O O O Ti Tc O O O O O O O", "tags": "111000110111011110001100110111010010110011110001111000000001000001000001122112111111121221121221221122221211112111222112122222222112112122121122111111111111111111111111111", "positions_angstrom": [[8.148, 5.337, 12.261], [1.437, 1.911, 12.187], [3.987, 2.214, 10.577], [8.991, 2.382, 6.565], [5.299, 9.043, 7.464], [9.316, 6.219, 5.479], [1.454, 1.182, 13.606], [9.185, 1.135, 11.616], [4.609, 7.704, 8.047], [1.908, 4.782, 11.498], [5.143, 3.346, 10.468], [3.804, 8.337, 12.222], [9.418, 9.768, 7.826], [10.381, 2.201, 11.763], [7.064, 5.408, 9.92], [2.754, 9.477, 14.573], [4.48, 4.746, 9.829], [3.86, 3.095, 8.352], [1.38, 1.75, 6.924], [6.755, 5.609, 5.472], [2.181, 3.381, 12.291], [4.393, 7.584, 9.679], [10.026, 8.776, 5.478], [5.055, 3.831, 6.213], [5.854, 3.967, 11.804], [8.584, 1.168, 10.14], [8.08, 2.36, 7.919], [4.228, 7.091, 11.249], [9.57, 5.915, 11.674], [9.522, 7.482, 12.064], [10.437, 7.407, 7.677], [6.371, 2.682, 9.692], [5.292, 5.45, 6.145], [2.692, 6.386, 6.496], [2.916, 1.259, 9.669], [8.342, 5.941, 9.105], [5.684, 6.577, 11.766], [9.617, 5.67, 10.054], [0.071, 2.704, 6.837], [8.96, 0.892, 5.86], [1.891, 4.349, 9.911], [2.577, 8.42, 13.317], [0.493, 5.293, 12.115], [10.391, 8.77, 11.623], [9.948, 10.167, 6.328], [8.339, 5.241, 7.664], [8.464, 3.611, 5.646], [7.42, 1.614, 9.147], [9.656, 10.142, 12.025], [1.286, 8.759, 12.404], [5.342, 6.852, 14.449], [4.161, 2.634, 6.83], [5.199, 0.071, 7.979], [8.218, 5.172, 6.045], [0.951, 0.298, 6.326], [2.693, 2.35, 6.158], [10.4, 7.28, 6.046], [2.547, 5.174, 7.589], [3.906, 0.121, 8.957], [-0.023, 8.703, 9.997], [8.208, 7.57, 8.946], [5.4, 6.366, 7.512], [3.919, 6.022, 5.462], [6.625, 0.3, 8.687], [1.715, 1.569, 8.487], [1.992, 0.929, 10.975], [4.995, 1.237, 6.853], [9.597, 8.398, 8.676], [3.162, 4.442, 8.917], [3.12, 7.67, 7.39], [1.366, 6.71, 5.644], [6.695, 5.343, 11.5], [2.115, 0.792, 19.558], [1.625, 9.749, 24.062], [1.626, 6.252, 24.067], [5.789, 3.182, 16.664], [9.33, 2.274, 16.746], [1.624, 2.749, 24.063], [6.686, 7.96, 15.377], [4.055, 9.618, 18.306], [9.014, 0.95, 19.934], [5.497, 1.114, 18.368], [0.872, 1.981, 16.485], [5.287, 6.409, 20.416], [3.661, 1.618, 15.81], [4.03, 4.502, 22.053], [3.514, 7.492, 16.505], [9.28, 4.507, 22.052], [2.776, 8.0, 23.638], [8.468, 3.772, 15.779], [3.308, 2.774, 18.578], [9.284, 7.999, 22.054], [4.367, 3.994, 14.438], [2.772, 1.0, 23.635], [6.551, 1.002, 22.25], [4.159, 8.083, 19.914], [0.19, 9.75, 22.533], [5.441, 6.251, 22.537], [6.474, 2.852, 18.856], [9.32, 7.957, 19.962], [9.277, 1.006, 22.05], [1.305, 4.502, 22.248], [9.316, 9.754, 24.001], [9.314, 2.754, 24.003], [7.939, 9.718, 19.606], [9.318, 6.251, 24.009], [1.909, 10.016, 17.02], [5.189, 9.814, 20.431], [0.985, 0.24, 15.307], [9.262, 4.503, 19.824], [6.555, 4.503, 22.247], [7.904, 6.52, 19.832], [0.062, 2.715, 20.377], [5.496, 9.5, 16.184], [4.026, 1.001, 22.053], [6.877, 6.251, 24.066], [4.067, 9.752, 24.011], [7.618, 4.58, 18.386], [6.417, 9.799, 18.18], [8.022, 1.002, 23.635], [-0.081, 9.772, 20.428], [4.067, 6.249, 24.006], [8.026, 8.001, 23.637], [1.31, 8.001, 22.247], [2.773, 4.499, 23.637], [6.874, 2.753, 24.064], [6.557, 8.0, 22.249], [5.437, 2.752, 22.537], [6.876, 9.75, 24.064], [4.106, 0.992, 19.865], [7.995, 2.776, 20.182], [5.438, 9.75, 22.538], [5.834, 7.936, 18.604], [5.106, 4.546, 18.691], [0.187, 2.752, 22.534], [7.886, 1.492, 17.942], [8.024, 4.502, 23.636], [1.301, 1.001, 22.246], [1.206, 2.409, 18.64], [0.189, 6.252, 22.537], [5.272, 2.547, 20.427], [3.734, 6.103, 15.119], [4.032, 8.007, 22.056], [4.064, 2.751, 24.005], [10.023, 3.599, 18.129], [3.095, 4.755, 16.66], [-0.187, 8.515, 18.232], [6.373, 6.166, 18.894], [10.316, 0.864, 18.414], [3.272, 4.69, 18.4], [-0.144, 6.226, 20.358], [8.211, 5.43, 16.526], [9.511, 8.03, 16.55], [7.348, 9.392, 14.046], [1.217, 9.71, 18.87], [2.418, 6.937, 13.999], [2.203, 8.522, 19.719], [7.742, 0.572, 14.197], [9.552, 6.258, 17.374], [3.377, 6.361, 18.813], [3.031, 5.971, 11.556], [7.987, 1.443, 12.652], [3.629, 9.256, 16.533], [4.93, 2.609, 15.32], [8.433, 6.912, 15.263], [6.069, 1.594, 14.471], [9.276, 0.87, 15.184], [6.546, 6.296, 16.865], [1.684, 4.491, 19.098], [0.004, 8.974, 15.409], [7.899, 8.914, 16.916]]}, "run_times": ["melt and quench of 2 cells with the learned potential PET-MAD, 64 runs (171 atoms): 2,274 to 5,690 s each on 4 vCPUs (AMD EPYC, Intel Xeon).", "r²SCAN relaxation, 128 runs (171 atoms): 137 to 883 s each on 16 vCPUs (AMD EPYC, Intel Xeon).", "HSE06 single point, 3 runs (171 atoms): 1,009 to 1,162 s each on 16 vCPUs (AMD EPYC)."]}